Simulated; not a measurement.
{"formula": "K4ZrO4", "space_group": "P-1", "property": "band gap", "method": {"name": "HSE06, without phonons or spin–orbit coupling, but for the values that name the coupling", "program": "dft", "known_error": "In our tests on crystals other than halides to which it gave 4 to 6 eV, HSE06 missed 14 measured band gaps by 0.4 eV on average, nearly always too narrow, and 28 edges of absorption by as much, either way."}, "notes": ["Coordinates of k are in the reciprocal axes of the conventional cell."], "values": {"band_gap_eV": 4.42, "gap_type": "indirect", "valence_top_at": "zone-boundary point k = (0.5, 0.5, 0)", "conduction_bottom_at": "Γ", "least_direct_gap_eV": 4.48, "least_direct_gap_at": "Γ", "band_gap_with_spin_orbit_eV": 4.42}, "structure": {"cell": {"a": 6.554, "b": 6.543, "c": 9.803, "alpha": 71.9, "beta": 80.4, "gamma": 67.22}, "sites": [["K", "2i", 0.2264, 0.457, 0.1124], ["K", "2i", 0.2387, 0.2593, 0.5214], ["K", "2i", 0.2678, 0.9036, 0.3268], ["K", "2i", 0.2715, 0.0151, 0.9406], ["Zr", "2i", 0.2794, 0.655, 0.7442], ["O", "2i", 0.0354, 0.7929, 0.8741], ["O", "2i", 0.1479, 0.6548, 0.5774], ["O", "2i", 0.4598, 0.3434, 0.8573], ["O", "2i", 0.4672, 0.8458, 0.694]], "relaxed_in": "r²SCAN", "starting_structure": "a calculated one from the Materials Project"}, "ground_state": {"method": "r²SCAN", "program": "dft", "energy_above_hull_meV_per_atom": 0, "band_gap_eV": 3.49, "magnetic_order": "none"}, "notes_on_the_results": {"notes": ["Spin–orbit coupling doesn't change the gap in r²SCAN on this structure, and so is taken not to change HSE06's."]}, "run_times": {"this_property": ["HSE06 single point with band energies (18 atoms, 18 k-points, bands at 6 k-points): 18 s on 16 vCPUs (AMD EPYC).", "r²SCAN+SOC single point with band energies (18 atoms, 32 k-points, with a search for the band edges over many further k-points): 26 s on 16 vCPUs (AMD EPYC).", "Together these used 12 vCPU-minutes.", "Of these, the runs added for a study of the band edges with spin–orbit coupling (methods run: r²SCAN+SOC) used 6.9 vCPU-minutes.", "A calculation may also rest on runs that weren't added for it."]}}